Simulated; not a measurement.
{"formula": "La2YTaO7", "space_group": "Cmcm", "property": "electric field gradients and quadrupole couplings", "method": {"name": "r²SCAN", "program": "dft", "known_error": "In our tests on 74 crystals, 83 quadrupole couplings of various elements lay typically 10% from the measured ones, and within 25% four times in five, though small ones can be far off."}, "notes": ["The gradients are for atoms at rest. Vzz is the tensor's principal value of largest size. A coupling is the size of eQVzz/h, for the isotope's tabulated quadrupole moment Q (Stone, IAEA, INDC(NDS)-0833, 2021). A site's number counts its element's sites in the structure's order.", "Spin–orbit coupling is left out, which can move the gradients at and beside Ta. In our tests it moved some heavy elements' by next to nothing, and Bi's in Bi₂Se₃ by over half.", "The remaining notes are on the crystal's structure and ground state.", "In a wide-gap oxide of Ti, V, Nb, Ta, Mo or W, the gap in r²SCAN is typically 0 to 15% below the measured edge of absorption, by our tests."], "values": {"sites": {"La": {"Vzz_1e21_V_per_m2": 19.1, "asymmetry": 0.72, "Vzz_axis": "at 70° to its shortest bond (to O)", "isotope": "139La", "quadrupole_coupling_size_MHz": 95.2, "highest_NQR_line_MHz": 19.3}, "Y": {"Vzz_1e21_V_per_m2": -13.5, "asymmetry": 0.79}, "Ta": {"Vzz_1e21_V_per_m2": 25.3, "asymmetry": 0.59, "isotope": "181Ta", "quadrupole_coupling_size_MHz": 1943, "highest_NQR_line_MHz": 401}, "O1": {"Vzz_1e21_V_per_m2": 3.19, "asymmetry": 0.71, "isotope": "17O", "quadrupole_coupling_size_MHz": 1.98, "highest_NQR_line_MHz": 0.549}, "O2": {"Vzz_1e21_V_per_m2": -2.2, "asymmetry": 0.01, "isotope": "17O", "quadrupole_coupling_size_MHz": 1.36, "highest_NQR_line_MHz": 0.408}, "O3": {"Vzz_1e21_V_per_m2": 2.13, "asymmetry": 0.49, "isotope": "17O", "quadrupole_coupling_size_MHz": 1.32, "highest_NQR_line_MHz": 0.379}, "O4": {"Vzz_1e21_V_per_m2": 2.0, "asymmetry": 0.53, "isotope": "17O", "quadrupole_coupling_size_MHz": 1.24, "highest_NQR_line_MHz": 0.354}}}, "structure": {"cell": {"a": 7.59, "b": 11.022, "c": 7.685}, "sites": [["La", "8g", 0.2345, 0.2666, 0.25], ["Y", "4a", 0, 0, 0], ["Ta", "4b", 0, 0.5, 0], ["O", "4c", 0, 0.1272, 0.25], ["O", "4c", 0, 0.4479, 0.25], ["O", "4c", 0, 0.88, 0.25], ["O", "16h", 0.1932, 0.3803, 0.5274]], "relaxed_in": "r²SCAN", "starting_structure": "a guess, made by putting other elements into another crystal's structure, and relaxing or resizing it with learned potentials"}, "ground_state": {"method": "r²SCAN", "program": "dft", "energy_above_hull_meV_per_atom": 79, "magnetic_order": "none"}, "run_times": {"this_property": ["r²SCAN single point with electric field gradients (22 atoms, 128 k-points): 31 s on 4 vCPUs (AMD EPYC)."]}}